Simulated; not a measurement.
{"material": "rutile TiO₂, as a (101) film at −2% biaxial strain", "wanted": "its permittivity, soft modes and gap, as a capacitor's dielectric", "series": ["rutile TiO₂, as a (hkl) film at −2% biaxial strain: the film's plane changes", "rutile TiO₂, as a (101) film under biaxial strain: the strain changes"], "method": "Plane-wave PAW DFT in VASP 6.6.1 (a patched build, r10), at 0 K and without spin, in a neutral periodic cell, Ti₈O₁₆. It has a cutoff of 600 eV, mostly the GW potentials, a correction for Pulay stress, and 16 k-points, moved a quarter of a step off Γ. The learned potential PET-MAD searched for distortions from 33 shaken starts, and PBEsol relaxed its lowest minimum. Each functional relaxed the atoms and the lattice itself, and went on downhill wherever a vibration at Γ was unstable, alone or with a strain, whose stiffness was taken from the learned potential. So only distortions with this cell's period were tried. The film is a bulk cell with no surfaces, which can stretch and shear out of its plane. Its strain is counted from the stress-free cell's lattice in the same functional, made tetragonal at its own volume, and is positive in tension. Force constants are by central differences: along all 69 directions in PBEsol, and along the soft and polar ones (13 in r²SCAN+rVV10 and 13 in the LDA) in the others, with PBEsol's between the rest. Optical permittivities and Born charges are by perturbation theory, which VASP doesn't have for meta-GGAs. So each permittivity that is labelled r²SCAN+rVV10 has that functional's structure and forces, but PBEsol's optical part and Born charges on that structure. For fields of 1 MV/cm, the atoms are relaxed at fixed strain under the field's forces on their zero-field Born charges, with the symmetry that the field leaves. Gaps are on a finer mesh through Γ. A hybrid's is for the r²SCAN+rVV10 structure, as PBEsol's gap there plus the hybrid's change from it on a coarse mesh. The dielectric-dependent hybrid is PBE0 with its share of exact exchange set to 1 over PBEsol's mean optical permittivity there.", "definitions": "Permittivities are relative and at fixed strain, for one domain with classical ions at 0 K, and have no part from moving walls, hopping defects or carriers. a, b and c are the conventional axes of the ideal rutile structure, as this cell deforms them. Where it shears them, values along a, b and c are along the three perpendicular directions that lie nearest to them. A mean is a third of the trace. A numerical range is for every force constant being 0.1 eV/Å² stiffer or softer, and a permittivity is given as over a value where a direction that carries a dipole is too flat to resolve. The permittivity between two fields is the change in electric displacement over the change in field, each applied to the relaxed cell. An axis's soft mode is the lowest transverse vibration that gives at least a tenth of the ions' permittivity along it, or else the one that gives most. Where several give about a tenth, a slight change in the forces can change which that is. Even with no strain, a film's plane can split equal vibrations, and so their share. A negative frequency is an imaginary one. A polar distortion is one that allows a polarisation which the ions on their ideal sites wouldn't, and may be only a dopant's off-centring. Shifts are from the nearest ideal sites, less the anions' mean shift. Their polarisation has no part from the electrons, and includes that of the atoms that move around a dopant or vacancy, which isn't ferroelectricity. Space groups hold within 0.012 Å, and coordinations are Hoppe's effective ones. A cell's framework is the bonds of the cations on Ti's sites, up to 1.3 times each one's mean length. The cell counts as its phase while it keeps most of the ideal framework's bonds, gains few others, and keeps roughly its shape, so it may be tilted, distorted, or rebuilt around a dopant.", "known_errors": ["Against measurements, where the first method is judged by marks that were set beforehand. In these checks alone, a cell with any polar distortion counts as having a 1/ε of 0, since none of the measured crystals is ferroelectric.", "1/ε of rutile, anatase, SnO₂ and GeO₂ at room temperature, in r²SCAN+rVV10, PBEsol and the LDA: 7 values are off by a mean 27%, 31% and 21%, or with signs −23%, −31% and −19% (mark 20%). That misses.", "1/ε of rutile, titanates and BaZrO₃ under 50 K, in r²SCAN+rVV10, PBEsol and the LDA: 6 values are off by a mean 32%, 49% and 31%, or with signs −27%, −49% and −2.7% (mark 20%). That misses.", "1/ε between undoped oxides or their axes, in r²SCAN+rVV10, PBEsol and the LDA: 20 changes are off by 23%, 24% and 26% of their mean size (mark 50%); the sign is right in 20, 20 and 20 of 20 (mark 80%). That passes. Scored again afterwards, with each polar cell's own permittivity: 20 changes are off by 24%, 26% and 26% of their mean size; the sign is right in 20, 19 and 20 of 20.", "Anatase's soft mode under strain, with no measurement on strained rutile, in r²SCAN+rVV10, PBEsol and the LDA: 3 changes are off by 113%, 121% and 62% of their mean size (mark 50%); the sign is right in 3, 3 and 3 of 3 (mark 100%). That misses.", "SrTiO₃'s permittivity between ±1 MV/cm at room temperature, from a fit that is probably extrapolated, and which of two directions in rutile a field lowers more, in r²SCAN+rVV10, PBEsol and the LDA: 1 value is off by 39%, 54% and 17%, or with signs 39%, 54% and 17% (mark 30%); the sign is right in 1, 1 and 1 of 1 (mark 100%). That misses.", "Undoped oxides' soft modes at room temperature, in r²SCAN+rVV10, PBEsol and the LDA: 11 values are off by a mean 17%, 27% and 15%, or with signs −14%, −27% and −9% (mark 15%). That misses.", "Lattice constants from rutile to RuO₂, IrO₂ and SnO₂, in r²SCAN+rVV10, PBEsol and the LDA: 6 changes are off by 10%, 17% and 16% of their mean size (mark 20%); the sign is right in 6, 6 and 6 of 6 (mark 100%). That passes.", "Undoped oxides' lattice constants at room temperature, in r²SCAN+rVV10, PBEsol and the LDA: 12 values are off by a mean 0.2%, 0.3% and 1.2%, or with signs −0.2%, −0.3% and −1.2% (mark 0.5%). That passes.", "Undoped oxides' optical permittivity, which for the first method is PBEsol's on its structure, in r²SCAN+rVV10, PBEsol and the LDA: 7 values are off by a mean 15%, 16% and 15%, or with signs 15%, 16% and 15% (mark 10%). That misses.", "Undoped oxides' gaps, mostly optical ones, in HSE06, the dielectric-dependent hybrid, r²SCAN+rVV10, PBEsol and the LDA: 18 values are off by a mean 8%, 6%, 29%, 42% and 40%, or with signs −2.6%, 3.0%, −29%, −42% and −40% (mark 10%); 11 changes are off by 38%, 20%, 38%, 48% and 43% of their mean size (mark 50%); the sign is right in 10, 11, 10, 9 and 10 of 11 (mark 80%). That passes.", "Undoped rutile TiO₂ is much too soft here. Its permittivity in r²SCAN+rVV10 is about 270 along a and 440 along c, against a measured 90 and 167 at room temperature, and 115 and 251 at 4 K (Samara and Peercy). So it probably turns polar too readily with strain or dopants. In PBEsol even the stress-free crystal distorts, by its vibration at (½, ½, ¼), which the real one doesn't.", "A ferroelectric cell's permittivity is that of one frozen domain. So a dopant or strain that makes it more polar can lower it here, and yet raise it at room temperature, by bringing the Curie point nearer. No such permittivity has a check against measurements.", "A finer k-mesh moved a soft mode's force constant by up to 0.1 eV/Å² in rutile, anatase and SrTiO₃, which is about 3% of a permittivity of 100, and 30% of one of 1,000. Equivalent axes can differ by as much. Four cases were repeated whole on finer meshes, which moved their gaps by under 1%.", "In the first 63 repeats in Quantum ESPRESSO, with other potentials, PBEsol's 1/ε differed by a median 3%. Soft crystals differed more: KTaO₃'s permittivity was about 330 here and 2,500 there, and BaO's 109 and 75.", "The learned potential slightly favours polar forms. Of the first 135 cells that were searched again from another seed, two ended lower, by 1 and 4 meV per formula unit. "], "static_permittivity_normal_to_the_film": {"r²SCAN+rVV10": 296, "PBEsol": 570, "LDA": 243}, "static_permittivity_along_a_b_c": {"r²SCAN+rVV10": [191, 161, 252], "PBEsol": [294, 218, 463], "LDA": [165, 139, 211]}, "mean_static_permittivity": {"r²SCAN+rVV10": 202, "PBEsol": 325, "LDA": 172}, "principal_static_permittivities": {"r²SCAN+rVV10": [147, 161, 296], "PBEsol": [190, 218, 570], "LDA": [134, 139, 243]}, "optical_permittivity_along_a_b_c": {"PBEsol on the r²SCAN+rVV10 structure": [7.57, 7.48, 8.73], "PBEsol": [7.53, 7.44, 8.74], "LDA": [7.61, 7.52, 8.76]}, "normal to the film": {"static_permittivity's_numerical_range": {"r²SCAN+rVV10": [279, 316], "PBEsol": [510, 640], "LDA": [231, 255]}, "permittivity_between_fields_of_±1_MV_per_cm": {"r²SCAN+rVV10": 240, "PBEsol": 314, "LDA": 212}, "polarisation_gained_in_each_field_uC_per_cm2": {"r²SCAN+rVV10": [21.19, 21.19], "PBEsol": [27.67, 27.67], "LDA": [18.7, 18.7]}, "energy_stored_in_each_field_J_per_cm3": {"r²SCAN+rVV10": [9.6, 9.6], "PBEsol": [10.71, 10.71], "LDA": [8.74, 8.74]}}, "soft_mode_along_a_b_c_per_cm": {"r²SCAN+rVV10": [120, 93, 120], "PBEsol": [87, 78, 87], "LDA": [131, 98, 131]}, "its_share_of_the_ions'_permittivity": {"r²SCAN+rVV10": [0.72, 0.13, 0.58], "PBEsol": [0.7, 0.21, 0.76], "LDA": [0.77, 0.12, 0.46]}, "the_cell's_lowest_and_highest_optical_vibration_per_cm": {"PBEsol": [44, 826]}, "gap_eV": {"r²SCAN+rVV10": 2.23, "PBEsol": 1.84, "LDA": 1.82, "HSE06": 3.42, "dielectric-dependent hybrid": 3.0}, "dielectric-dependent_hybrid's_share_of_exact_exchange": 0.126, "space_group": {"r²SCAN+rVV10": "P2_1/c", "PBEsol": "P2_1/c", "LDA": "P2_1/c"}, "a_b_c_A": {"r²SCAN+rVV10": [4.542, 4.492, 2.965], "PBEsol": [4.549, 4.501, 2.953], "LDA": [4.512, 4.46, 2.933]}, "angles_deg": {"r²SCAN+rVV10": [90.0, 88.1, 90.0], "PBEsol": [90.0, 88.2, 90.0], "LDA": [90.0, 88.1, 90.0]}, "volume_per_formula_unit_A3": {"r²SCAN+rVV10": 30.23, "PBEsol": 30.22, "LDA": 29.5}, "mean_polar_shift_of_Ti_along_a_b_c_A": {"r²SCAN+rVV10": [0.0, 0.0, 0.0], "PBEsol": [0.0, 0.0, 0.0], "LDA": [0.0, 0.0, 0.0]}, "as_a_film": {"normal_along_a_b_c": [0.54, 0.0, 0.84], "mean_stress_in_the_plane_GPa": {"r²SCAN+rVV10": -8.6, "PBEsol": -7.9, "LDA": -8.5}, "energy_over_the_stress-free_cell_meV_per_formula_unit": {"r²SCAN+rVV10": 32.1, "PBEsol": 29.5, "LDA": 31.1}}, "what_explains_them_in_r²SCAN+rVV10": {"by_element": {"Ti": {"mean_bond_A": 1.941, "shortest_bond_A": 1.93, "coordination": 6.0, "largest_shift_A": 0.0, "mean_PBEsol_born_charge_along_a_b_c_e": [6.49, 6.38, 7.56]}, "O": {"largest_shift_A": 0.03, "mean_PBEsol_born_charge_along_a_b_c_e": [-3.24, -3.19, -3.78]}}, "framework's_bonds": {"ideal": 48, "lost": 0, "new": 0}, "valence_edge": {"over_the_mean_potential_at_the_oxygen_cores_eV": 122.83, "elements'_shares": {"O": 0.98}}, "conduction_edge": {"over_the_mean_potential_at_the_oxygen_cores_eV": 125.06, "elements'_shares": {"Ti": 0.96}}}, "changes": {"from": "rutile TiO₂, as a (101) film at 0% biaxial strain", "1000 over the static permittivity normal to the film": {"r²SCAN+rVV10": 0.8, "PBEsol": 0.4, "LDA": 0.7, "methods_agree_on_the_sign": "yes"}, "1000 over the mean static permittivity": {"r²SCAN+rVV10": 1.9, "PBEsol": 1.0, "LDA": 1.7, "methods_agree_on_the_sign": "yes"}, "the permittivity between fields of ±1 MV/cm normal to the film": {"r²SCAN+rVV10": -33.0, "PBEsol": -52.0, "LDA": -26.0, "methods_agree_on_the_sign": "yes"}, "the gap, in eV": {"r²SCAN+rVV10": 0.02, "PBEsol": -0.03, "LDA": -0.02, "HSE06": 0.02, "dielectric-dependent hybrid": 0.0, "methods_agree_on_the_sign": "too close to tell"}}, "second_code": {"method": "PBEsol in Quantum ESPRESSO 7.5, with PseudoDojo's norm-conserving potentials at 100 Ry, on VASP's PBEsol structure and k-points. It has its own optical permittivity, Born charges and forces, with the ions free only along VASP's responses to fields. A negative inverse means that this structure is unstable there.", "1000_over_each_principal_static_permittivity": {"VASP": [1.8, 4.6, 5.3], "Quantum ESPRESSO": [2.0, 5.1, 5.8]}, "mean_optical_permittivity": {"VASP": 7.9, "Quantum ESPRESSO": 7.78}, "its_pressure_less_VASP's_GPa": -0.6}, "r²SCAN+rVV10_structure": {"cell_A": [[4.541, 4.492, 0.073], [4.541, -4.492, 0.073], [-4.639, 0.0, -6.001]], "fractional_positions": {"Ti": "0.3750 0.8750 0.7500; 0.1250 0.6250 0.2500; 0.8750 0.3750 0.7500; 0.2500 0.2500 0.5000; 0.6250 0.1250 0.2500; 0.0000 0.0000 0.0000; 0.7500 0.7500 0.5000; 0.5000 0.5000 0.0000", "O": "0.3772 0.1775 0.7477; 0.3728 0.5725 0.7523; 0.0525 0.7522 0.4977; 0.4475 0.7478 0.5023; 0.1228 0.3225 0.2523; 0.1272 0.9275 0.2477; 0.1975 0.4978 0.0023; 0.8728 0.0725 0.7523; 0.8772 0.6775 0.7477; 0.5525 0.2522 0.4977; 0.9475 0.2478 0.5023; 0.6272 0.4275 0.2477; 0.3025 0.0022 0.9977; 0.6975 0.9978 0.0023; 0.6228 0.8225 0.2523; 0.8025 0.5022 0.9977"}}, "notes_on_the_results": {"doubts": ["The functionals differ more than twofold on the static permittivity normal to the film."]}, "run_times": ["a search with the learned potential PET-MAD, 2 runs (24 atoms): 40 to 63 s each on 16 vCPUs (AMD EPYC, Intel Xeon).", "PBEsol permittivity and Born charges by perturbation theory in Quantum ESPRESSO (24 atoms): 2,468 s on 16 vCPUs (AMD EPYC).", "PBEsol forces on displaced atoms in Quantum ESPRESSO, 3 runs (24 atoms): 623 to 825 s each on 16 vCPUs (AMD EPYC, Intel Xeon)."]}